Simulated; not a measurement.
{"formula": "LuVO4", "space_group": "I4_1/amd", "property": "Seebeck coefficient against doping and temperature", "of": {"carriers": "electrons"}, "method": {"name": "Boltzmann equation at a constant relaxation time, on HSE06's bands with spin–orbit coupling, as our own script fitted them to its levels and r²SCAN's", "program": "The DFT code and BoltzTraP2 26.3.1", "known_error": "In our only tests with gaps over 1 eV in r²SCAN, on three oxides and TiCoSb, whose gaps reach 2.2 eV, it fell short of all 14 measured coefficients, typically by a third."}, "notes": ["BoltzTraP2 interpolated the bands from 119 k-points that symmetry leaves distinct, and misses further points near the edges by about 1 meV.", "Each mass is that of one parabolic band with as many electrons and the same conductivity or Seebeck coefficient.", "The values without an axis are for grains of all orientations side by side.", "While one sign of carrier conducts, the coefficient depends on how the relaxation time changes with energy, and not on its length. The second set of values has scattering in proportion to the density of states, which in doped crystals missed measurements by more, nearly always falling short, and sometimes had the wrong sign.", "The highest power factor is sought among the dopings of 10¹⁷ to 10²¹ per cm³ that give the coefficient the carriers' own sign, and leave the Fermi level within 0.5 eV of the gap.", "Doping only moves the Fermi level in the static crystal's bands, which is crude at 10²¹ per cm³. Phonon drag and polarons are left out, and whether the crystal can be so doped or so heated isn't calculated.", "The remaining notes are on the crystal's structure and ground state.", "In our tests on thirteen oxides of pentavalent V, the gap in r²SCAN was from 13% narrower than the measured one to 30% wider, and more often wider."], "caution": "Some of these results are doubtful; see the notes after them.", "structure": {"origin_choice": 2, "cell": {"a": 7.017, "c": 6.214}, "sites": [["Lu", "4a", 0, 0.75, 0.125], ["V", "4b", 0, 0.25, 0.375], ["O", "16h", 0, 0.0632, 0.1995]], "relaxed_in": "r²SCAN", "starting_structure": "a measured one from the Crystallography Open Database"}, "values": {"net_doping_per_cm3": [1e+18, 1e+19, 1e+20, 1e+21], "seebeck_coefficient_microvolt_per_K": {"300 K": [-511, -315, -137, -36], "600 K": [-602, -404, -214, -70], "900 K": [-656, -458, -264, -100]}, "seebeck_coefficient_with_scattering_by_density_of_states_microvolt_per_K": {"300 K": [-459, -265, -99, -15], "600 K": [-550, -352, -166, -33], "900 K": [-600, -403, -210, -51]}, "seebeck_coefficient_by_axis_microvolt_per_K": {"a": {"300 K": [-511, -315, -137, -37], "600 K": [-603, -405, -215, -72], "900 K": [-657, -459, -265, -101]}, "c": {"300 K": [-511, -315, -136, -35], "600 K": [-601, -404, -213, -68], "900 K": [-655, -457, -263, -99]}}, "conductivity_over_relaxation_time_1e18_per_ohm_m_s": {"300 K": [0.024, 0.24, 2.4, 20], "600 K": [0.023, 0.23, 2.2, 19], "900 K": [0.021, 0.21, 2.1, 18]}, "conductivity_over_relaxation_time_by_axis_1e18_per_ohm_m_s": {"a": {"300 K": [0.021, 0.21, 2.1, 18], "600 K": [0.02, 0.2, 2.0, 17], "900 K": [0.019, 0.19, 1.9, 16]}, "c": {"300 K": [0.03, 0.3, 2.9, 24], "600 K": [0.028, 0.28, 2.8, 23], "900 K": [0.026, 0.26, 2.6, 22]}}, "fermi_level_above_the_conduction_band_bottom_eV": {"300 K": [-0.09, -0.03, 0.06, 0.29], "600 K": [-0.23, -0.11, 0.02, 0.27], "900 K": [-0.4, -0.22, -0.03, 0.25]}, "conductivity_mass_in_electron_masses": {"300 K": [1.2, 1.2, 1.2, 1.4], "600 K": [1.2, 1.2, 1.3, 1.5], "900 K": [1.3, 1.3, 1.3, 1.6]}, "seebeck_mass_in_electron_masses": {"300 K": [1.1, 1.1, 1.2, 1.2], "600 K": [1.2, 1.2, 1.2, 1.2], "900 K": [1.2, 1.2, 1.2, 1.2]}, "highest_power_factor_over_relaxation_time_1e10_W_per_m_K2_s": {"300 K": 4.4, "600 K": 12, "900 K": 20}, "doping_at_that_power_factor_per_cm3": {"300 K": 1e+20, "600 K": 3e+20, "900 K": 5e+20}, "seebeck_coefficient_at_that_power_factor_microvolt_per_K": {"300 K": -137, "600 K": -139, "900 K": -148}, "gap_of_these_bands_eV": 4.48}, "ground_state": {"method": "r²SCAN", "program": "dft", "energy_above_hull_meV_per_atom": 0, "magnetic_order": "none"}, "notes_on_the_results": {"notes": ["The bands are r²SCAN's, corrected by a fit to HSE06's own levels at 48 k-points. Near the edges the fit misses a point that is left out of it by about 18 meV, on average.", "The bands have a gap of 4.48 eV, against a gap of 3.32 eV in r²SCAN with spin–orbit coupling.", "Within 0.3 eV of their bottom, the conduction bands have minima at Γ (one valley). Near the valence band's top the fit misses one of HSE06's own levels by 54 meV."]}, "run_times": {"this_property": ["r²SCAN+SOC single point with band energies, 3 runs (12 atoms, 4×4×4 k-mesh): from 23 s (bands at 36 k-points) to 52 s (bands at 56 k-points) on 16 vCPUs, summing to 1.7 min.", "r²SCAN+SOC single point with band energies (12 atoms, 4×4×4 k-mesh, bands at 6 k-points): 42 s on 4 vCPUs (AMD EPYC).", "Gaussian-process model of a hybrid's correction to the bands, 4 runs: 1 to 3 s each on 4 vCPUs (AMD EPYC), summing to 8 s.", "HSE06+SOC single point with band energies, 3 runs (12 atoms, 3×3×3 k-mesh, light settings): from 4.3 min (bands at 12 k-points) to 8.6 min (bands at 18 k-points) on 16 vCPUs, summing to 17 min.", "BoltzTraP2, band interpolation and Boltzmann transport (12 atoms, 12 bands, 119 irreducible k-points): 7 s on 4 vCPUs (AMD EPYC).", "BoltzTraP2, band interpolation and search for valleys (12 atoms, 12 bands, 119 irreducible k-points): 3 s on 4 vCPUs (AMD EPYC).", "Together these used 5.1 vCPU-hours."]}}